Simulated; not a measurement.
{"formula": "CaLaCrVO6", "space_group": "Pc", "property": "a calculation that gave no result", "of": {"calculation": "piezoelectricity"}, "method": {"name": "piezoelectricity, for the crystal as relaxed in r²SCAN+U (U = 1 eV on Cr and 1 eV on V)", "program": "dft"}, "notes": ["Perturbation theory here doesn't take r²SCAN+U with spin. So this calculation moves atoms for the vibrations and the Born charges, and takes the electronic permittivity from HSE06, or failing that from PBEsol. It also repeats the whole in PBEsol, for comparison.", "The remaining notes are on the crystal's structure and ground state.", "In our tests on oxides, the gap in r²SCAN with a U missed measured ones by 0.5 eV on average, and was about as often too wide as too narrow.", "r²SCAN+U can choose the wrong magnetic order, or give one to a crystal that really has none."], "caution": "Some of these results are doubtful; see the notes after them.", "structure": {"cell": {"a": 5.395, "b": 5.42, "c": 9.405, "beta": 124.64}, "sites": [["Ca", "2a", 0, 0.2127, 0], ["La", "2a", 0.4889, 0.2733, 0.4976], ["Cr", "2a", 0.7423, 0.2515, 0.2482], ["V", "2a", 0.2444, 0.2508, 0.7501], ["O", "2a", 0.0008, 0.4578, 0.7841], ["O", "2a", 0.0584, 0.0314, 0.2838], ["O", "2a", 0.4154, 0.4656, 0.2091], ["O", "2a", 0.4851, 0.0351, 0.72], ["O", "2a", 0.5637, 0.2613, 0.9982], ["O", "2a", 0.9312, 0.2325, 0.5005]], "relaxed_in": "r²SCAN+U (U = 1 eV on Cr and 1 eV on V)", "starting_structure": "a calculated one from the Materials Project"}, "ground_state": {"method": "r²SCAN+U", "program": "dft", "energy_above_hull_meV_per_atom": 11, "magnetic_order": "antiferromagnetic"}, "notes_on_the_results": {"notes": ["Those differ slightly, which adds to the error of any difference between the runs, and can by itself fail a check.", "Under a small strain the magnetic atoms' orbitals changed their filling, so the response couldn't be followed."]}, "run_times": {"this_calculation": ["r²SCAN+U finite-difference Γ-point phonons with their ground state (40 atoms, 60 k-points, spin-polarised): 21 min on one H100 GPU.", "r²SCAN+U single point with Berry-phase polarisation, 15 runs (40 atoms, 100 k-points, spin-polarised): 45 to 61 s each on one H100 GPU, summing to 14 min.", "r²SCAN+U single point with Berry-phase polarisation, 46 runs (40 atoms, 100 k-points, spin-polarised): 7.0 to 20 min each on 16 vCPUs, summing to 8.3 h.", "HSE06 single point (40 atoms, 16 k-points, spin-polarised): 25 min on 16 vCPUs (AMD EPYC).", "HSE06 DFPT permittivity and Born charges with their ground state (40 atoms, 16 k-points, spin-polarised): 2.2 h on 32 vCPUs (AMD EPYC).", "r²SCAN+U single point with Berry-phase polarisation, 7 runs (40 atoms, 100 k-points, spin-polarised): 1.8 to 3.6 min each on 16 vCPUs, summing to 16 min.", "Together these used 215 vCPU-hours and 35 min of an H100."]}}